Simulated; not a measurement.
{"reaction": "ZnMe(CH2Ph) → ZnMe + CH2Ph", "what": "Loss of CH2Ph from (benzyl)(methyl)zinc as a radical, in the gas", "ligands": {"Me": "methyl", "CH2Ph": "benzyl"}, "about": "Each species is calculated as one uncharged molecule in vacuum, in its lowest form found, whatever its form in a real solid, liquid or vapour. Molecules are chosen to fill series, and some have never been made.", "series": ["Loss of X from ZnMeX as a radical, in the gas"], "method": {"program": "The DFT code, in Gaussian basis sets, with all electrons and scalar relativity (X2C).", "structures": "Shapes, conformers and spins were searched with the learned potential OrbMol-v2. The lowest few of each spin were then relaxed in PBE0-D3(BJ), which also gave the harmonic vibrations. That used x2c-TZVPPall on C and H, and the energies' basis on other atoms.", "energies": "Single points on those structures, each with a search for lower electronic states, in x2c-TZVPPall (quadruple zeta from K on) with added diffuse functions, and with no counterpoise correction. Open shells are unrestricted, and so is a singlet where that lowers it. Each species has the spin that is lowest in ωB97M-V, which is the main method. ωB97M(2) is a double hybrid.", "CCSD(T)": "On restricted Hartree–Fock orbitals, in x2c-TZVPPall, plus MP2's change on going to x2c-QZVPPall with added diffuse functions. Hf to Hg instead have cc-pwCVTZ-PP and cc-pwCVQZ-PP, with core potentials. The valence is correlated, with any shells just under it, and the rest is frozen. It isn't extrapolated to a complete basis.", "thermal_terms": "An ideal gas at 1 bar, of rigid rotors with PBE0-D3(BJ)'s unscaled harmonic vibrations. The entropy of modes under about 100 cm⁻¹ is damped by Grimme's formula. Only one conformer counts, so entropies and free energies of floppy molecules are rough. All the methods share these terms, and the spin–orbit shift.", "charges_and_bond_orders": "Intrinsic charges and spin populations come from the DFT code's own form of intrinsic atomic orbitals, and bond orders are Wiberg–Mayer indices in similar orbitals.", "spin_orbit_coupling": "Only degenerate radicals' first-order lowering is counted, from their PBE0 orbitals, or for a free atom from the DFT code's built-in PBE atom."}, "check_against_measurements": "Bonds like this one missed the check: ωB97M-V puts the first bonds of ZnEt2, CdMe2 and HgMe2 15 to 26% over their measured values, and CCSD(T) is high too. On 36 measured main-group bond enthalpies (nearly all to H, halogens or alkyls, and none of them to Ga or In), ωB97M-V is off by a mean of 10 kJ/mol (3.1%), and passes the marks that were set beforehand.", "check_of_the_search": "Of 139 random reactions that were searched again, with 2.5 times the effort and other random starts, 0 of 263 species and 2 of 32 saddles came out over 4 kJ/mol lower. The largest fall in a barrier was 41 kJ/mol (13%). The reaction enthalpies moved by a mean of 0.1 kJ/mol (0.04%). That leaves out 1 whose repeat hadn't ended.", "products_less_reactants": {"enthalpy_at_298_K_kJ_per_mol": {"ωB97M-V": 253.7, "PBE0-D3(BJ)": 240.6, "r²SCAN-D4": 230.5, "ωB97M(2)": 262.7, "CCSD(T)": 269.8}, "agreement": "The 5 values agree on its sign. They span 39 kJ/mol, or 15% of ωB97M-V's.", "its_parts_kJ_per_mol": {"ωB97M-V electronic energy": 264.2, "spin–orbit shift": 0.0, "PBE0-D3(BJ) zero-point energy": -10.5, "heating to 298 K": 0.0}, "PBE0-D3(BJ)_entropy_at_298_K_J_per_mol_K": 149, "ωB97M-V_Gibbs_energy_at_1_bar_kJ_per_mol": {"298 K": 209, "500 K": 176, "700 K": 143}, "D3(BJ)_dispersion's_part_of_PBE0's_value_kJ_per_mol": 8.2}, "the_broken_bond_in_PBE0-D3(BJ)": {"ligand": "CH2Ph", "distances_Å": {"Zn–C": 1.948}, "bond_order": 0.5, "relaxed_force_constant_N_per_m": 210, "ligand's_intrinsic_charge_e": -0.61, "ligand's_Bader_charge_e": -0.43, "electronic_energy_to_part_the_unrelaxed_fragments_kJ_per_mol": 305, "their_relaxation_afterwards_kJ_per_mol": {"the rest": -3, "the ligand": -51}}, "ceilings_on_the_rate": {"method": "A rough ceiling, as no path was searched: the equilibrium constant, times the rate at which the two products would rejoin if every collision of hard spheres 5 Å across did so, and at most kT/h. A barrier to rejoining, a change of spin or the need to line up makes the real rate lower, perhaps by powers of ten. It's the forward rate alone, in the high-pressure limit, so a small molecule at a reactor's pressure can be far slower, and a surface far faster. The rates aren't checked against measurements, and an error of 10 kJ/mol changes one 8-fold at 300 °C. The methods share their entropies, whose error can be tenfold too, and isn't in the spread.", "200 °C": {"log10_of_the_rate_per_s": {"ωB97M-V": -10.2, "PBE0-D3(BJ)": -8.7, "r²SCAN-D4": -7.6, "ωB97M(2)": -11.2, "CCSD(T)": -11.9}, "spread_across_methods_in_powers_of_ten": 4.3, "in_ωB97M-V": {"set_by": "the products' parting", "ΔH_kJ_per_mol": 253, "log10_of_the_prefactor_of_exp(−ΔH/RT)_per_s": 17.7}}, "300 °C": {"log10_of_the_rate_per_s": {"ωB97M-V": -5.2, "PBE0-D3(BJ)": -4.0, "r²SCAN-D4": -3.1, "ωB97M(2)": -6.0, "CCSD(T)": -6.7}, "spread_across_methods_in_powers_of_ten": 3.6, "in_ωB97M-V": {"set_by": "the products' parting", "ΔH_kJ_per_mol": 252, "log10_of_the_prefactor_of_exp(−ΔH/RT)_per_s": 17.7}}, "400 °C": {"log10_of_the_rate_per_s": {"ωB97M-V": -1.7, "PBE0-D3(BJ)": -0.7, "r²SCAN-D4": 0.1, "ωB97M(2)": -2.4, "CCSD(T)": -3.0}, "spread_across_methods_in_powers_of_ten": 3.0, "in_ωB97M-V": {"set_by": "the products' parting", "ΔH_kJ_per_mol": 251, "log10_of_the_prefactor_of_exp(−ΔH/RT)_per_s": 17.7}}}, "species": [{"species": "ZnMe(CH2Ph)", "name": "(benzyl)(methyl)zinc", "formula": "C8H10Zn", "spin": "singlet", "starts_relaxed": {"by the learned potential": 32, "by DFT, until clearly higher": 1}, "in_PBE0-D3(BJ)": {"bonds_to_the_centre": [{"ligand": "Me", "count": 1, "distances_Å": {"Zn–C": 1.925}, "bond_order": 0.57, "relaxed_force_constant_N_per_m": 229, "ligand's_intrinsic_charge_e": -0.57}, {"ligand": "CH2Ph", "count": 1, "distances_Å": {"Zn–C": 1.948}, "bond_order": 0.5, "relaxed_force_constant_N_per_m": 210, "ligand's_intrinsic_charge_e": -0.61}], "angles_degrees": {"C–Zn–C": [178]}, "centre's_charge_e": {"intrinsic": 1.18, "Bader": 0.82}, "dipole_moment_D": 1.0, "highest_filled_level_eV": -6.15, "orbital_gap_eV": 5.7, "zero_point_energy_kJ_per_mol": 402.3, "entropy_at_298_K_J_per_mol_K": 419, "strongest_harmonic_infrared_bands_[cm⁻¹,km/mol]": [[718, 69], [1092, 53], [1243, 43], [1534, 39], [1667, 44]], "atoms_Å": "Zn 0.000 0.000 0.000; C 1.735 -0.834 -0.008; H 1.807 -1.595 0.773; H 2.526 -0.101 0.163; H 1.928 -1.319 -0.968; C -1.959 1.906 -2.319; C -2.383 1.901 -3.638; C -3.111 0.831 -4.138; C -3.410 -0.231 -3.298; C -2.985 -0.224 -1.979; C -2.251 0.845 -1.459; C -1.760 0.833 -0.053; H -1.396 2.753 -1.941; H -2.146 2.742 -4.279; H -3.443 0.827 -5.169; H -3.983 -1.072 -3.671; H -3.232 -1.059 -1.333; H -1.682 1.847 0.347; H -2.437 0.273 0.598"}}, {"species": "ZnMe", "name": "methylzinc", "formula": "CH3Zn", "spin": "doublet", "⟨S²⟩_in_ωB97M-V": 0.756, "starts_relaxed": {"by the learned potential": 16, "by DFT, until clearly higher": 3}, "in_PBE0-D3(BJ)": {"bonds_to_the_centre": [{"ligand": "Me", "count": 1, "distances_Å": {"Zn–C": 2.005}, "bond_order": 0.64, "relaxed_force_constant_N_per_m": 138, "ligand's_intrinsic_charge_e": -0.57}], "centre's_charge_e": {"intrinsic": 0.57, "Bader": 0.32}, "centre's_intrinsic_spin_population": 0.57, "dipole_moment_D": 0.25, "highest_filled_level_eV": -5.12, "orbital_gap_eV": 2.98, "zero_point_energy_kJ_per_mol": 89.6, "entropy_at_298_K_J_per_mol_K": 254, "strongest_harmonic_infrared_bands_[cm⁻¹,km/mol]": [[452, 9], [1099, 5], [1432, 8], [3048, 14], [3156, 14]], "atoms_Å": "Zn 0.000 0.000 0.000; C -0.576 1.167 -1.526; H -1.552 1.592 -1.293; H -0.636 0.559 -2.429; H 0.159 1.962 -1.656"}}, {"species": "CH2Ph", "name": "benzyl radical", "formula": "C7H7", "smiles": "[CH2]c1ccccc1", "spin": "doublet", "⟨S²⟩_in_ωB97M-V": 0.791}], "run_times": ["search over shapes, conformers and spins, with the learned potential OrbMol-v2, 3 runs (5 to 19 atoms): 18 to 98 s each on 4 vCPUs (AMD EPYC, Intel Xeon).", "PBE0-D3(BJ) relaxations and vibrations, in the DFT code (19 atoms): 199 s on 8 vCPUs (AMD EPYC).", "single points in four functionals, with PBE0's charges and bond orders, in the DFT code (19 atoms): 166 s on 8 vCPUs (AMD EPYC).", "PBE0-D3(BJ) relaxations and vibrations, in the DFT code, 2 runs (5 to 14 atoms): 45 to 91 s each on 4 vCPUs (AMD EPYC).", "single points in four functionals, with PBE0's charges and bond orders, in the DFT code, 2 runs (5 to 14 atoms): 32 to 86 s each on 4 vCPUs (AMD EPYC).", "CCSD(T) in a triple-zeta basis, and MP2 in a quadruple-zeta one, in the DFT code, 2 runs (14 to 19 atoms): 287 to 848 s each on 16 vCPUs (AMD EPYC).", "CCSD(T) in a triple-zeta basis, and MP2 in a quadruple-zeta one, in the DFT code (5 atoms): 20 s on 4 vCPUs (AMD EPYC).", "PBE0-D3(BJ) single points of the two unrelaxed fragments, in the DFT code (5 atoms): 10 s on 4 vCPUs (AMD EPYC)."]}